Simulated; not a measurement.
{"formula": "ZnIn2Se2S2", "space_group": "P1", "property": "point defect", "of": {"defect": "interstitial H"}, "method": {"name": "r²SCAN+rVV10 supercell at one k-point, searched from several starting structures in PBEsol, corrected for its size, and set against HSE06's band edges", "program": "VASP 6.6.1, with our DFT code for the band edges and the permittivity, and pydefect 0.10.1 for the correction", "known_error": "Hydrogen's levels were 0.07 eV from measured ones on average in eight semiconductors; formation energies were 0.5 eV off for Schottky and Frenkel pairs, nearly all in halides, and a like calculation of neutral oxygen vacancies was 0.8 eV off."}, "notes": ["Charges from +1 to −1 were calculated, in a supercell of 49 atoms whose images lie 10.5 Å apart. There, at one mean-value k-point, away from Γ, VASP relaxed 13 defect structures with PBEsol, and then, with r²SCAN+rVV10, the best at each charge that the defect held. A relaxation stops, often at its first step in the second functional, once it is predicted to gain under 4 meV more in the first or 8 meV in the second, and that gain is counted. One that runs out of steps may have up to 50 meV left. The size correction (after Kumagai and Oba) uses a static permittivity of 9.3 to 10.2 by axis.", "Only its likeliest places were calculated, so a lower one may have been missed. Only the nearest neighbours are listed, so longer bonds may be left out.", "The remaining notes are on the crystal's structure and ground state.", "The gap in r²SCAN+rVV10 is typically 20 to 30% too narrow, by our tests."], "values": {"host_band_gap_eV": 2.18, "stable_charges": [1, -1], "transition_levels": [{"charges": "+1/-1", "above_valence_band_eV": 1.91, "below_conduction_band_eV": 0.27}], "formation_energy_with_fermi_level_at_valence_band_top_eV": {"+1": -0.09, "-1": 3.74}, "formation_energy_with_fermi_level_in_mid_gap_eV": 1.0, "growth_for_these_energies": {"favours_the_defect": "most", "chemical_potentials_from_elements_at_0_K_eV": {"H": -0.71}, "in_equilibrium_with": ["H₂ gas at 1000 K and 1 bar"]}}, "structure": {"cell": {"a": 5.554, "b": 5.603, "c": 6.878, "alpha": 113.34, "beta": 113.83, "gamma": 89.97}, "sites": [["Zn", "1a", 0, 0, 0], ["In", "1a", 0.5019, 0.4864, 0.0034], ["In", "1a", 0.7421, 0.2404, 0.5018], ["Se", "1a", 0.1322, 0.6447, 0.7328], ["Se", "1a", 0.9236, 0.8591, 0.2698], ["S", "1a", 0.3499, 0.3689, 0.2528], ["S", "1a", 0.6189, 0.0925, 0.7507]], "relaxed_in": "r²SCAN+rVV10", "starting_structure": "a calculated one from the Open Quantum Materials Database"}, "ground_state": {"method": "r²SCAN+rVV10", "program": "our DFT code", "energy_above_hull_meV_per_atom": 18, "magnetic_order": "none"}, "notes_on_the_results": {"notes": ["Aligned by the mean electrostatic potential, HSE06's valence-band top lies 0.31 eV below r²SCAN+rVV10's, and its conduction-band bottom 0.21 eV above r²SCAN+rVV10's, whose gap is 1.67 eV with the supercell's settings. Unless it is said below, a deep level stays put while those edges move, so its depth changes by that edge's shift.", "The level (+1/−1) takes more than one electron at once (negative U), and there the charge 0 lies 0.24 eV higher by a hydrogen-like estimate.", "At a charge of +1, it has 1 S at 1.38 Å. At a charge of −1, it has 2 In at 1.85 to 1.98 Å.", "H₂ is taken as no richer than at 1000 K and 1 bar, and all else is at 0 K. Steam and hydrogen's other gaseous compounds are counted only as solids at 0 K, so in a crystal that hydrogen reduces easily the true formation energy is higher. With the Fermi level less than 0.09 eV above the valence-band top its energy is below zero, so it would form until it had pushed the Fermi level back."]}, "run_times": {"this_property": ["Our DFT code, r²SCAN single point (7 atoms, 4×4×4 k-mesh): 13 s on 4 vCPUs (AMD EPYC).", "Our DFT code, r²SCAN single point (7 atoms, 294 k-points): 16 s on 16 vCPUs (AMD EPYC).", "Our DFT code, r²SCAN single point with band energies (7 atoms, 4×4×4 k-mesh, bands at 202 k-points): 14 s on 16 vCPUs (AMD EPYC).", "Our DFT code, r²SCAN single point with band energies (7 atoms, 4×4×4 k-mesh, bands at 7 k-points): 12 s on 4 vCPUs (AMD EPYC).", "Our DFT code, HSE06 single point (7 atoms, 4×4×4 k-mesh): 50 s on 16 vCPUs (AMD EPYC).", "Our DFT code, r²SCAN single point with band energies (7 atoms, 150 k-points, bands at 4 k-points): 27 s on 4 vCPUs (Intel Xeon).", "Our DFT code, r²SCAN DFPT Γ-point phonons, permittivity and Born charges with their ground state (7 atoms, 96 k-points, 294-point k-mesh for the density and further k-points of its own for the field's response): 85 s on 16 vCPUs (AMD EPYC).", "pydefect, finite-size charge corrections, 20 runs: 2 to 4 s each on 4 vCPUs, summing to 48 s.", "Its runs, timed or not, include those on the perfect crystal, and any on an element, but not those behind its hull of competing phases."]}}